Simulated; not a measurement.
{"formula": "TaPd2Au2", "space_group": "C2/m", "property": "plasma frequency and Fermi velocity", "method": {"name": "r²SCAN", "program": "The DFT code and BoltzTraP2 26.3.1", "known_error": "In our tests on 28 metals, its plasma frequencies missed the measured ones by 13% in the median and were mostly too high, most of all in the magnets Fe and FeSn, at 1.7 and 2.6 times the measured."}, "notes": ["BoltzTraP2 interpolated the bands from 694 irreducible k-points. The sums over the Fermi surface are at 300 K, without spin–orbit coupling. The plasma frequency is Drude's, unscreened. All electrons are taken to have one mean free path λ, which isn't calculated. Correlations that make electrons heavier are left out."], "values": {"plasma_frequency_eV": 3.69, "rms_fermi_velocity_1e5_m_per_s": 5.21, "resistivity_times_mean_free_path_1e-16_ohm_m2": 19.9, "lowest_plasma_frequency_eV": 3.32, "highest_plasma_frequency_eV": 4.08, "resistivity_times_mean_free_path_along_best_axis_1e-16_ohm_m2": 16.6, "resistivity_times_mean_free_path_along_worst_axis_1e-16_ohm_m2": 24.1}, "structure": {"cell": {"a": 8.926, "b": 3.925, "c": 6.365, "beta": 133.85}, "sites": [["Ta", "2a", 0, 0, 0], ["Pd", "4i", 0.3963, 0, 0.186], ["Au", "4i", 0.2021, 0, 0.6026]], "relaxed_in": "r²SCAN", "starting_structure": "a calculated one from the Alexandria database"}, "ground_state": {"method": "r²SCAN", "program": "dft", "energy_above_hull_meV_per_atom": 0, "magnetic_order": "none"}, "notes_on_the_results": {"notes": ["The plasma frequency is 4.08 eV along b, 3.62 at 5° from the normal to the ab plane and 3.32 at 5° from a, with a root mean square of 3.69. On their own k-mesh, these sums have 0.31 states per eV and atom at the Fermi level.", "The resistivity times λ is 16.6 × 10⁻¹⁶ Ω m² along b, 20.5 at 3° from the normal to the ab plane and 24.1 at 3° from a, with a harmonic mean of 19.9."]}, "run_times": {"this_property": ["r²SCAN single point with band energies, 2 runs (5 atoms, 600 k-points): 23 s (bands at 248 k-points) and 31 s (bands at 320 k-points) on 4 vCPUs (AMD EPYC).", "r²SCAN single point with band energies (5 atoms, 600 k-points, bands at 694 k-points): 9 s on 16 vCPUs (AMD EPYC).", "BoltzTraP2, band interpolation and Boltzmann transport, 2 runs (5 atoms, 3 bands): 6 s (248 irreducible k-points) and 7 s (694 irreducible k-points) on 4 vCPUs (AMD EPYC).", "Together these used 6.9 vCPU-minutes."]}}